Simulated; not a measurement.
{"formula": "Ca2MgCu3Sn4", "space_group": "P-4m2", "property": "optical response and colour of a metal", "method": {"name": "r²SCAN", "program": "dft", "known_error": "In our tests on 21 metals, its reflectance near 633 nm missed the measured one by 4 percentage points in the median, but by 19 to 28 in copper, TiN and AuAl₂, and in an earlier test by 38 in VN."}, "notes": ["The spectrum is that of independent particles, without local fields or spin–orbit coupling. The free electrons' damping isn't calculated, but taken as 0.1 eV. The transitions between bands are smeared by 0.1 eV, and their lifetimes, which would smooth peaks and dips, are left out.", "A reflectance is a flat surface's at normal incidence, and the colour is that of its mirror reflection in daylight. They and ε are means over polarisations. The film is free-standing and has that mean ε, and the sunlight is AM1.5G. The sphere is far smaller than the wavelength, and a value for a range is a mean over photon energy. The dip is the lowest clear local minimum from 390 to 750 nm, and its place is only rough.", "r²SCAN puts the filled d bands of Cu too high, so any transitions from them begin too low, in a true metal by some tenths of an eV.", "The lowest plasmon is taken as the first energy at which ε₁ rises through zero with an ε₂ under 2, or under 5 if that zero is sharp. The strongest peak of energy loss can lie far higher. Over 8 eV ε₁ often grazes zero, so the plasmon can be many eV wide, and another zero could have counted. Its energy hasn't been tested against measurement."], "structure": {"cell": {"a": 4.346, "c": 11.666}, "sites": [["Ca", "2g", 0, 0.5, 0.256], ["Mg", "1a", 0, 0, 0], ["Cu", "1b", 0.5, 0.5, 0], ["Cu", "2g", 0, 0.5, 0.6353], ["Sn", "1c", 0.5, 0.5, 0.5], ["Sn", "1d", 0, 0, 0.5], ["Sn", "2g", 0, 0.5, 0.853]], "relaxed_in": "r²SCAN", "starting_structure": "a calculated one from the Alexandria database"}, "values": {"unscreened_plasma_energy_of_free_electrons_eV": 4.6, "least_unscreened_plasma_energy_over_polarisations_eV": 3.26, "polarisation_of_plasmon_and_onset": "across c", "lowest_plasmon_eV": 12.9, "interband_onset_eV": null, "reflectance_percent": {"450 nm": 47, "550 nm": 47, "633 nm": 50, "650 nm": 51}, "permittivity_at_633_nm": {"ε1": 1.7, "ε2": 14}, "dip_in_reflectance": {"wavelength_nm": 480, "reflectance_percent": 46}, "interband_ε2": {"0.5 eV": 44, "0.75 eV": 25, "1 eV": 17, "1.25 eV": 15, "1.5 eV": 21, "2 eV": 14, "3 eV": 16, "5 eV": 5.8}, "colour_CIELAB": {"L*": 74, "a*": 2, "b*": -1, "C*": 2}, "sunlight_absorbed_by_an_opaque_piece_percent": 43, "daylight_through_a_10_nm_film_percent": 29, "width_of_hyperbolic_range_eV": 0.0, "absorption_of_a_small_sphere_in_water_um2_per_um3": {"400 to 700 nm": 16, "700 to 1350 nm": 6.8}, "mean_interband_ε2_from_800_to_2500_nm": 22}, "ground_state": {"method": "r²SCAN", "program": "dft", "energy_above_hull_meV_per_atom": 50, "magnetic_order": "none"}, "notes_on_the_results": {"notes": ["The free electrons' plasma energy is 4.60 eV (5.1 across c and 3.3 along c). The plasmon is given for light polarised across c, where the crystal conducts best. That polarisation's ε₁ first rises through zero at 2.16 eV, but with an ε₂ of 12 that is too damped to count as a plasmon. The lowest zero that is sharp, or has little loss, is the plasmon at 12.90 eV.", "Up to 8 eV, the mean ε₂ of the transitions between bands has a local peak of 17 at 2.9 eV. For light polarised across c, the ε₂ of the transitions between bands is already over 1 at 0.3 eV, the lowest energy that is looked at, so no onset is given. A clear window, in which it stays under 1 just above the plasmon, is looked for only where the plasmon lies under 5 eV.", "At 633 nm, by axis, ε is −3.5 + 11i across c and 12 + 18i along c. Depending on the polarisation, it reflects 52% across c and 46% along c, a contrast of 5 points by the unrounded values.", "The absorption of a small sphere of it in water has no strong, clear peak between 0.5 and 5 eV, but rises to 92 μm² per μm³ by 5 eV. The sphere's plasmon needs ε₁ near −3.5 and a small ε₂.", "From 1.15 eV to 2.16 eV, ε₁ is negative for one polarisation and positive for another, and that is the widest of several such stretches. But to count as hyperbolic it has to be larger in size than ε₂ in both, and no such range is 0.05 eV wide. Within that stretch it comes nearest at 1.68 eV, where ε is −10 + 16i across c and 10 + 13i along c."]}, "run_times": {"this_property": ["r²SCAN single point with independent-particle optics (10 atoms, 294 k-points, 147-point k-mesh for the optics, 146 bands, k·p interpolation between the k-points): 66 s on 4 vCPUs (AMD EPYC)."]}}